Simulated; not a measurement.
{"formula": "Rb3Pr3P4S16", "space_group": "P-1", "property": "point defect", "of": {"defect": "Zr on Pr's site", "site": ["Pr", "2i", 0.2681, 0.9836, 0.5254]}, "method": {"name": "r²SCAN+rVV10 supercell at one k-point, searched from several starting structures in PBEsol, corrected for its size, and set against HSE06's band edges", "program": "VASP 6.6.1, with our DFT code for the band edges and the permittivity, our DFT code for the search for higher spins, and pydefect 0.10.1 for the correction"}, "notes": ["Charges from +1 to −1 were calculated, in a supercell of 104 atoms whose images lie 12.8 Å apart. There, at one mean-value k-point, away from Γ, VASP relaxed 13 defect structures with PBEsol, and then, with r²SCAN+rVV10, the best at each charge that the defect held. A relaxation stops, often at its first step in the second functional, once it is predicted to gain under 4 meV more in the first or 8 meV in the second, and that gain is counted. One that runs out of steps may have up to 50 meV left. The size correction (after Kumagai and Oba) uses a static permittivity of 6.2 to 9.6 by axis. Of three sites it is on the one that is lowest at a charge of +1, by 0.01 and 0.17 eV in PBEsol. Its other charges were started only there, and on another site its levels may differ.", "Where Zr has a partly filled d or f shell, its levels are less sure, since r²SCAN misplaces such a shell.", "The remaining notes are on the crystal's structure and ground state.", "Pr is calculated as trivalent, with its 4f electrons held in the core, so their moment and levels are left out. Its PAW file is pslibrary's, regenerated with an added f projector that was set by agreement with VASP.", "The gap in r²SCAN+rVV10 is usually too narrow, but the 4f levels that are left out, above all Pr's and Tb's, can really lie inside a wide gap, and make the real one narrower still."], "values": {"host_band_gap_eV": 3.27, "stable_charges": [1, 0, -1], "transition_levels": [{"charges": "+1/0", "above_valence_band_eV": 2.09, "below_conduction_band_eV": 1.18}, {"charges": "0/-1", "above_valence_band_eV": 3.07, "below_conduction_band_eV": 0.2}], "formation_energy_with_fermi_level_at_valence_band_top_eV": {"+1": -1.17, "0": 0.92, "-1": 3.99}, "formation_energy_with_fermi_level_in_mid_gap_eV": 0.47, "growth_for_these_energies": {"favours_the_defect": "most", "chemical_potentials_from_elements_at_0_K_eV": {"Zr": -4.43, "Pr": -5.71}, "in_equilibrium_with": ["elemental P", "solid Rb₃PrP₂S₈ (structure by analogy)", "solid ZrS₂ from the Materials Project", "solid Rb₃Zr₂P₅S₁₈ from the Materials Project"]}, "unpaired_electrons_outside_4f_shells": {"+1": 0, "0": 1, "-1": null}, "capture_of_a_carrier": {"charge_before": 0, "captures": "hole", "zero_phonon_line_eV": 2.09, "relaxation_energy_eV": 0.31, "mean_phonon_energy_meV": 39, "huang_rhys_factor": null, "classical_barrier_to_nonradiative_capture_eV": null, "emission_peak_if_radiative_eV": 1.78, "emission_width_at_300_K_eV": 0.32}}, "structure": {"cell": {"a": 9.267, "b": 10.505, "c": 14.499, "alpha": 83.52, "beta": 87.93, "gamma": 80.34}, "sites": [["Rb", "2i", 0.1105, 0.1901, 0.2537], ["Rb", "2i", 0.231, 0.4207, 0.6492], ["Rb", "2i", 0.2934, 0.9181, 0.923], ["Pr", "2i", 0.2462, 0.4685, 0.9978], ["Pr", "2i", 0.2571, 0.7193, 0.2644], ["Pr", "2i", 0.2681, 0.9836, 0.5254], ["P", "2i", 0.0329, 0.2791, 0.9021], ["P", "2i", 0.0528, 0.7465, 0.489], ["P", "2i", 0.4944, 0.4281, 0.1848], ["P", "2i", 0.4928, 0.0647, 0.6853], ["S", "2i", 0.0011, 0.6839, 0.9612], ["S", "2i", 0.0589, 0.9133, 0.3959], ["S", "2i", 0.0581, 0.876, 0.1244], ["S", "2i", 0.0752, 0.5581, 0.1751], ["S", "2i", 0.1279, 0.5891, 0.4228], ["S", "2i", 0.1569, 0.2522, 0.4667], ["S", "2i", 0.1799, 0.747, 0.6011], ["S", "2i", 0.252, 0.2593, 0.883], ["S", "2i", 0.2732, 0.0803, 0.7038], ["S", "2i", 0.2862, 0.6311, 0.8281], ["S", "2i", 0.3957, 0.9414, 0.1949], ["S", "2i", 0.3943, 0.2885, 0.1389], ["S", "2i", 0.43, 0.4662, 0.314], ["S", "2i", 0.4436, 0.6016, 0.0959], ["S", "2i", 0.4476, 0.1016, 0.3789], ["S", "2i", 0.4511, 0.7852, 0.4058]], "relaxed_in": "r²SCAN+rVV10", "starting_structure": "a measured one from the Crystallography Open Database"}, "ground_state": {"method": "r²SCAN+rVV10", "program": "our DFT code", "energy_above_hull_meV_per_atom": 0, "magnetic_order_without_4f_moments": "none"}, "notes_on_the_results": {"notes": ["Aligned by the mean electrostatic potential, HSE06's valence-band top lies 0.41 eV below r²SCAN+rVV10's, and its conduction-band bottom 0.28 eV above r²SCAN+rVV10's, whose gap is 2.58 eV with the supercell's settings. The 4f electrons of Pr are held in the core, so any band edge, level or trapping that they would bring is left out. Unless it is said below, a deep level stays put while those edges move, so its depth changes by that edge's shift.", "At a charge of +1, it has 8 S at 2.60 to 3.01 Å and 1 P at 3.36 Å, where Pr had 8 S at 2.84 to 3.25 Å and 1 P at 3.44 Å. At a charge of 0, with one unpaired electron and 75% of the atoms' spin on one Zr, it has 7 S at 2.63 to 2.88 Å and 1 P at 3.29 Å, where Pr had 8 S at 2.84 to 3.25 Å and 1 P at 3.44 Å (of which 1 S is now 3.67 Å away). At a charge of −1, it has 7 S at 2.57 to 2.90 Å and 1 P at 3.31 Å, where Pr had 8 S at 2.84 to 3.25 Å and 1 P at 3.44 Å (of which 1 S is now 3.71 Å away).", "Where a closed shell's last filled and first empty orbitals lay close in energy and were at least partly localised, our DFT code relaxed it in r²SCAN+rVV10 both without spin and as a triplet. For the charge of −1, where they lay 0.24 eV apart, the triplet was then relaxed in VASP too, and there it lies 0.01 eV lower than the closed shell. So the spin at −1 is unsure in r²SCAN+rVV10. No state with opposed spins and no net moment was sought.", "At a charge of 0 the defect can capture a hole from the valence-band top, which frees 2.09 eV. The atoms then move, by 6.2 amu^½ Å in mass-weighted distance, and give 0.31 eV to phonons, so the emission peaks at 1.78 eV. Of that relaxation, 0.15 eV is the correction for the cell's size, mostly for the ions' polarisation beyond it. The motion and its forces are only those within the cell. By the forces that set off that motion, the phonons' mean energy is 39 meV. That makes the band 0.26 eV wide at half its height in the cold, and 0.32 eV at 300 K. The classical barrier to capture and the Huang–Rhys factor are too sensitive to the small forces that were left on the initial structure to be given. Any error in HSE06's gap passes into these energies. Stiff modes rule the phonons' mean energy, and far softer ones the atoms' motion, so a Huang–Rhys factor made from that energy couldn't be trusted. This isn't the light of a transition within Zr's own d or f shells, which wasn't calculated. The hole is taken from its band's edge, though by this method it first traps itself in this crystal, by 0.24 eV, which would lower the zero-phonon line by as much. In our tests in GaN, this method's emission peaks were 0.15 to 0.9 eV too low.", "With the Fermi level less than 1.17 eV above the valence-band top its energy is below zero, so it would form until it had pushed the Fermi level back.", "The level (0/−1) lies inside r²SCAN's own conduction band, and would leave the gap if it moved with that edge to HSE06's. By this method, the last electron at a charge of −1 is bound hardly more deeply, if at all, than one that traps itself in the perfect crystal, which gains perhaps 0.25 eV with its self-interaction avoided. So it may belong or pass to the host, and that charge may not be stable. Each charge's spin was chosen at a k-point that splits degenerate levels, and in PBEsol unless another came close there or a triplet was run as above, so a higher one may be the true one. Only the nearest neighbours are listed, so longer bonds may be left out. HSE06 often makes so wide a gap too narrow, by a few tenths of an eV or, in the widest, by over 2 eV, so levels may lie further from one edge or both than is given, and one just inside the true gap may be missed. The edges' error also passes into the formation energies of charged states, and of those with a shallow or localised carrier."], "on_the_method": {"known_error": "Twenty donors' levels were 0.15 eV from measured ones on average, but the seven deeper than 0.1 eV were 0.4 off and the worst 1.4; formation energies were 0.5 eV off for Schottky and Frenkel pairs, nearly all in halides, and a like calculation of neutral oxygen vacancies was 0.8 eV off."}}, "run_times": {"this_property": ["Our DFT code, r²SCAN single point, 2 runs (52 atoms): 21 s (8 k-points) and 33 s (32 k-points) on 16 vCPUs (Intel Xeon).", "Our DFT code, r²SCAN single point with band energies, 4 runs (52 atoms): from 17 s (18 k-points, bands at 4 k-points) to 90 s (8 k-points, bands at 41 k-points) on 16 vCPUs (Intel Xeon), summing to 3.5 min.", "Our DFT code, HSE06 single point with band energies (52 atoms, 4 k-points, bands at 3 k-points): 13 min on 32 vCPUs (Intel Xeon).", "Our DFT code, r²SCAN DFPT Γ-point phonons, permittivity and Born charges with their ground state (52 atoms, 12 k-points, 16-point k-mesh for the field's response in a reduced basis): 2.4 h on 16 vCPUs (AMD EPYC).", "pydefect, finite-size charge corrections, 16 runs: 2 to 4 s each on 4 vCPUs, summing to 35 s.", "Our DFT code, r²SCAN+rVV10 relaxation of a supercell's atoms, to compare its spins (104 atoms, 1 k-point, 4 steps): 3.6 min on 4 vCPUs (Intel Xeon).", "Our DFT code, r²SCAN+rVV10 relaxation of a supercell's atoms, to compare its spins (104 atoms, 1 k-point, spin-polarised, 6 steps): 6.0 min on 16 vCPUs (Intel Xeon).", "Its runs, timed or not, include those on the perfect crystal, and any on an element, but not those behind its hull of competing phases."]}}